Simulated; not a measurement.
{"material": "amorphous SiO₂/largely crystalline HfO₂ with an oxide layer of 75% In and 25% Ti", "family": "dipole layers between amorphous silica and largely crystalline hafnia", "design": {"dopant": "In", "codopant": "Ti", "share": 25}, "added_cations_1e14_per_cm2": {"In": 5.44, "Ti": 1.81}, "method": "Learned potentials made this structure. NEP89 quenched the two films, and PET-MAD relaxed them, and then, with every mass set to 25 u, melted the middle of the stack at 5000 K, held it at 3200 K for 4.5 ps, cooled it to 1400 K in 9 ps and then to 100 K, and relaxed it. r²SCAN at 500 eV (PAW, Γ point, dipole correction) then relaxed it for up to 12 steps, towards 0.12 eV/Å. Atoms tagged 0 stayed where the potentials put them, and those tagged 2 moved as one body. The undoped stacks' and crystalline oxides' values were calculated beforehand in the DFT code, with the same PAW files. A threshold shift is the vacuum step of a blank, which is the same stack with a layer of HfO₂, less this stack's.", "check_against_measurements": "This method missed its check: for six elements, differences between mean shifts were 0.32 V off, where 0.25 was allowed and predicting no change gives 0.44. That supports a large change's direction, and not its size. The other quantities are unchecked. No measured shift was compared for In. Measured with Ti alone, in other stacks: about +0.25 V for 1 nm of its oxide (Maeng et al., Applied Physics Letters 96, 082905, 2010).", "limits": "There is no silicon channel, gate metal or fixed charge, and the layer was put at the interface by hand. The potentials have no explicit long-range electrostatics. PET-MAD's energies favour large dipoles more than r²SCAN's do, so it probably exaggerates differences between layers. The slab's free faces can set its gap. The melt's height is fixed by an assumed volume for each oxide, which the added thickness mostly repeats.", "note": "This is one small glass. Its step scatters from glass to glass by 0.6 to 1.2 V, depending on the layer, so only the mean of many is a prediction. A state's shares are as the DFT code divides it among the atoms, and another division would give other shares.", "zero_of_the_shifts": "The blank only adds HfO₂ to HfO₂, which should shift nothing, yet its vacuum step lies 0.26 ± 0.05 V from that of the stack with no layer, for an unknown cause. So the zero of these shifts is unsure by about that much, and those from the blank were mostly more negative than the measured ones. This layer's mean shift is negative from the blank and positive from the stack with no layer, so the calculation doesn't show which way it moves a threshold.", "threshold_shift_of_all_cells_V": {"mean": -0.043, "standard_error": 0.065, "cells": 127, "mean_from_the_stack_with_no_layer": 0.22}, "r2SCAN": {"vacuum_step_hafnia_less_silica_eV": -1.244, "slab_gap_eV": 3.045, "highest_filled_state_shares": {"O": 0.96, "Si": 0.0, "Hf": 0.04, "In": 0.0, "Ti": 0.0}, "lowest_empty_state_shares": {"O": 0.5, "Si": 0.03, "Hf": 0.03, "In": 0.38, "Ti": 0.06}, "threshold_shift_V": -0.178, "largest_force_left_eV_per_angstrom": 0.077, "dopants": {"In": {"effective_coordination_number": 4.78, "oxygen_bond_angstrom": 2.122, "share_of_its_oxygens_on_Si": 0.44, "share_of_its_oxygens_on_Hf": 0.64}, "Ti": {"effective_coordination_number": 4.23, "oxygen_bond_angstrom": 1.859, "share_of_its_oxygens_on_Si": 0.22, "share_of_its_oxygens_on_Hf": 0.44}}, "Si_O_Si_bridges": 39, "oxygens_on_one_Si": 18, "O_O_bonds": 0}, "structure_from_the_learned_potentials": {"cell_angstrom": [10.5, 10.5, 29.0], "elements": "O O Si O O O O O O Si Si O Si Si Si O O O Si O O O Si O O O Si Si O O Si O O O Si O Si O O Si O O O O O Si O Si O Si Si O O Si Si Si O O O O O Si O O O O Si Si O O O O Hf Hf O Hf O O Hf O Hf O O Hf Hf O Hf O Hf O O O O O O Hf O O O O O Hf O Hf O O Hf Hf O O Hf O O O O O O O O O Hf O O O O Hf O O Hf Hf Hf O O Hf O Hf Hf O O O O O Hf O In In O O O Ti In O O O In O O O In O O In O O Ti", "tags": "100001000111110101000100000111101001000111011101100111001001000100101010111212121111222121222211111122111121212122212122121122121111222222221122111111111111111111111", "positions_angstrom": [[2.968, 7.05, 13.093], [2.27, 1.735, 8.347], [4.449, 5.534, 6.15], [8.019, 7.15, 5.157], [8.524, 3.012, 6.381], [0.896, 1.489, 12.872], [5.318, 6.712, 5.409], [0.569, 9.319, 8.597], [6.514, 10.289, 7.647], [2.978, 0.764, 9.489], [0.202, 5.35, 14.28], [5.769, 8.854, 9.698], [0.536, 1.084, 11.328], [4.999, 9.779, 10.792], [6.81, 8.898, 8.465], [4.291, 5.0, 17.809], [5.598, 1.404, 5.784], [8.329, 9.01, 9.077], [6.651, 0.181, 6.049], [6.735, 7.722, 7.355], [9.37, 0.597, 7.801], [5.926, 10.037, 12.095], [8.494, 4.187, 7.494], [1.124, 5.967, 8.272], [9.398, 8.479, 6.848], [2.342, 7.92, 7.126], [1.857, 1.486, 6.759], [9.781, 3.707, 10.134], [4.454, 0.738, 10.232], [4.668, 5.491, 12.032], [6.249, 4.978, 15.03], [7.057, 4.287, 8.194], [5.544, 7.487, 13.412], [2.818, 5.676, 6.056], [5.484, 4.293, 8.539], [3.124, 3.402, 12.055], [4.62, 2.615, 6.282], [8.17, 0.663, 5.612], [8.886, 5.684, 7.078], [2.458, 8.023, 11.877], [3.733, 8.874, 11.366], [1.595, 7.288, 10.723], [1.88, 10.378, 6.527], [1.481, 8.411, 18.101], [0.18, 2.438, 10.549], [1.4, 5.87, 9.872], [4.791, 5.529, 7.745], [3.911, 4.452, 11.076], [6.625, 9.475, 18.421], [1.972, 9.331, 7.761], [1.638, 6.504, 6.806], [10.459, 4.047, 13.278], [9.914, 10.449, 11.352], [4.417, 6.356, 13.339], [9.27, 1.555, 6.477], [6.573, 7.714, 5.735], [0.144, 5.068, 10.467], [0.367, 1.914, 6.2], [4.869, 4.063, 5.55], [4.758, 1.289, 17.437], [4.868, 2.918, 7.884], [9.285, 6.987, 6.196], [3.149, 9.836, 8.753], [5.13, 4.06, 10.092], [9.59, 3.572, 8.522], [6.321, 9.27, 5.262], [2.78, 8.57, 17.12], [9.541, 9.507, 8.104], [1.956, 0.619, 10.709], [3.066, 2.214, 5.962], [2.792, 5.1, 10.11], [0.346, 6.641, 5.804], [4.668, 4.584, 19.709], [10.048, 3.848, 17.216], [2.94, 3.288, 19.733], [3.146, 0.771, 22.306], [2.292, 9.792, 16.022], [8.396, 9.863, 21.827], [1.444, 1.568, 19.692], [6.645, 7.458, 23.84], [1.876, 3.047, 13.52], [7.062, 1.054, 16.31], [3.164, 0.601, 20.16], [6.442, 2.563, 17.473], [10.146, 6.019, 22.317], [3.142, 4.644, 23.791], [8.399, 3.354, 23.413], [9.071, 0.198, 17.619], [4.897, 8.606, 23.411], [3.163, 5.925, 20.2], [1.397, 7.135, 22.025], [4.894, 1.889, 22.02], [4.896, 7.137, 22.022], [3.144, 9.895, 23.774], [4.858, 9.838, 14.739], [8.435, 10.187, 19.463], [10.007, 2.308, 15.951], [2.897, 1.584, 14.58], [9.986, 10.114, 14.924], [10.273, 5.794, 20.195], [10.144, 7.457, 23.84], [3.146, 6.018, 22.317], [4.58, 5.411, 14.701], [1.544, 4.795, 19.747], [8.101, 8.399, 13.191], [10.16, 0.751, 20.179], [6.645, 6.021, 22.314], [2.928, 1.478, 16.624], [10.15, 2.204, 23.834], [1.239, 5.489, 17.784], [8.396, 8.608, 23.412], [3.015, 7.252, 16.258], [8.401, 4.613, 21.834], [1.4, 1.888, 22.015], [1.391, 9.86, 21.827], [8.283, 1.553, 13.881], [6.648, 9.9, 23.783], [2.317, 3.298, 16.564], [4.901, 9.861, 21.828], [10.151, 4.647, 23.791], [10.202, 7.074, 18.438], [3.146, 2.201, 23.84], [6.736, 0.696, 20.205], [9.797, 7.822, 16.647], [4.892, 4.611, 21.835], [4.895, 3.354, 23.415], [0.374, 3.243, 19.056], [6.646, 4.647, 23.785], [2.92, 5.274, 16.454], [5.905, 9.9, 16.622], [8.028, 4.532, 19.667], [6.251, 3.353, 19.346], [8.394, 7.138, 22.023], [10.148, 0.769, 22.307], [6.646, 2.207, 23.836], [1.396, 8.604, 23.412], [6.646, 0.772, 22.308], [3.148, 7.455, 23.843], [10.145, 9.898, 23.782], [8.397, 1.888, 22.02], [6.545, 5.728, 20.129], [4.132, 9.181, 17.767], [1.399, 3.353, 23.413], [1.396, 4.609, 21.832], [9.938, 9.257, 12.985], [4.96, 10.19, 19.637], [6.951, 4.525, 13.677], [1.495, 0.878, 17.845], [7.177, 9.044, 15.401], [6.396, 9.035, 13.588], [8.545, 7.279, 15.117], [9.839, 5.082, 15.625], [8.911, 5.491, 18.131], [6.018, 3.738, 16.041], [0.211, 9.742, 16.906], [8.331, 3.107, 18.039], [1.588, 9.113, 12.768], [10.25, 6.822, 13.796], [2.956, 10.065, 14.005], [6.944, 6.218, 15.731], [8.413, 3.708, 10.954], [8.399, 3.341, 12.923], [9.255, 8.41, 19.434], [1.801, 4.97, 14.566], [8.84, 1.011, 15.469]]}, "structure_after_r2SCAN": {"cell_angstrom": [10.5, 10.5, 29.0], "elements": "O O Si O O O O O O Si Si O Si Si Si O O O Si O O O Si O O O Si Si O O Si O O O Si O Si O O Si O O O O O Si O Si O Si Si O O Si Si Si O O O O O Si O O O O Si Si O O O O Hf Hf O Hf O O Hf O Hf O O Hf Hf O Hf O Hf O O O O O O Hf O O O O O Hf O Hf O O Hf Hf O O Hf O O O O O O O O O Hf O O O O Hf O O Hf Hf Hf O O Hf O Hf Hf O O O O O Hf O In In O O O Ti In O O O In O O O In O O In O O Ti", "tags": "100001000111110101000100000111101001000111011101100111001001000100101010111212121111222121222211111122111121212122212122121122121111222222221122111111111111111111111", "positions_angstrom": [[3.05, 7.095, 12.928], [2.27, 1.735, 8.347], [4.449, 5.534, 6.15], [8.019, 7.15, 5.157], [8.524, 3.012, 6.381], [0.983, 1.856, 12.9], [5.318, 6.712, 5.409], [0.569, 9.319, 8.597], [6.514, 10.289, 7.647], [3.005, 0.79, 9.479], [0.234, 5.728, 14.14], [5.787, 8.861, 9.706], [0.654, 1.306, 11.408], [5.067, 9.884, 10.741], [6.81, 8.898, 8.465], [4.37, 5.198, 17.611], [5.598, 1.404, 5.784], [8.331, 9.013, 9.076], [6.651, 0.181, 6.049], [6.735, 7.722, 7.355], [9.37, 0.597, 7.801], [5.981, 10.225, 12.028], [8.494, 4.187, 7.494], [1.124, 5.967, 8.272], [9.398, 8.479, 6.848], [2.342, 7.92, 7.126], [1.857, 1.486, 6.759], [9.823, 3.8, 10.116], [4.525, 0.801, 10.11], [4.903, 5.728, 11.878], [6.332, 5.306, 15.017], [7.057, 4.287, 8.194], [5.564, 7.765, 13.385], [2.818, 5.676, 6.056], [5.484, 4.293, 8.539], [3.239, 3.754, 12.259], [4.62, 2.615, 6.282], [8.17, 0.663, 5.612], [8.886, 5.684, 7.078], [2.507, 8.145, 11.809], [3.791, 9.027, 11.355], [1.619, 7.432, 10.656], [1.88, 10.378, 6.527], [1.632, 8.732, 17.959], [0.272, 2.567, 10.504], [1.424, 5.968, 9.874], [4.791, 5.529, 7.745], [3.989, 4.635, 11.111], [6.781, 9.785, 18.366], [1.972, 9.331, 7.761], [1.638, 6.504, 6.806], [10.53, 4.383, 13.219], [10.061, 10.641, 11.449], [4.552, 6.553, 13.194], [9.27, 1.555, 6.477], [6.573, 7.714, 5.735], [0.15, 5.187, 10.448], [0.367, 1.914, 6.2], [4.869, 4.063, 5.55], [4.89, 1.6, 17.361], [4.868, 2.918, 7.884], [9.285, 6.987, 6.196], [3.149, 9.836, 8.753], [5.102, 4.072, 10.086], [9.59, 3.572, 8.522], [6.321, 9.27, 5.262], [2.947, 8.885, 16.995], [9.541, 9.507, 8.104], [2.08, 0.79, 10.79], [3.066, 2.214, 5.962], [2.829, 5.237, 10.16], [0.346, 6.641, 5.804], [4.786, 5.016, 19.538], [10.093, 4.277, 17.073], [3.058, 3.695, 19.611], [3.268, 1.23, 22.124], [2.447, 10.069, 15.879], [8.518, 10.322, 21.646], [1.579, 1.962, 19.487], [6.766, 7.917, 23.659], [1.976, 3.338, 13.716], [7.215, 1.362, 16.283], [3.289, 1.021, 19.987], [6.55, 2.877, 17.419], [10.267, 6.478, 22.136], [3.264, 5.104, 23.609], [8.521, 3.813, 23.232], [9.262, 0.581, 17.489], [5.019, 9.065, 23.23], [3.272, 6.353, 19.989], [1.519, 7.594, 21.843], [5.016, 2.349, 21.839], [5.018, 7.596, 21.841], [3.266, 10.354, 23.592], [5.026, 10.119, 14.715], [8.577, 10.604, 19.324], [10.147, 2.753, 15.792], [3.119, 1.694, 14.358], [10.093, 10.504, 14.802], [10.418, 6.217, 20.017], [10.266, 7.916, 23.658], [3.268, 6.477, 22.136], [4.676, 5.626, 14.574], [1.671, 5.183, 19.572], [8.143, 8.606, 13.153], [10.29, 1.19, 20.008], [6.767, 6.48, 22.133], [3.15, 1.694, 16.38], [10.272, 2.664, 23.652], [1.356, 5.774, 17.549], [8.518, 9.068, 23.23], [3.227, 7.568, 16.142], [8.523, 5.072, 21.653], [1.522, 2.348, 21.834], [1.513, 10.32, 21.645], [8.282, 1.931, 13.869], [6.77, 10.36, 23.602], [2.59, 3.533, 15.941], [5.023, 10.321, 21.646], [10.272, 5.106, 23.61], [10.344, 7.495, 18.307], [3.268, 2.66, 23.659], [6.871, 1.173, 19.985], [9.933, 8.177, 16.494], [5.013, 5.07, 21.653], [5.017, 3.813, 23.234], [0.519, 3.636, 18.842], [6.768, 5.107, 23.604], [3.024, 5.603, 16.255], [6.102, 10.185, 16.545], [8.12, 4.97, 19.513], [6.368, 3.789, 19.234], [8.516, 7.597, 21.841], [10.27, 1.229, 22.126], [6.768, 2.666, 23.655], [1.518, 9.064, 23.23], [6.768, 1.231, 22.127], [3.27, 7.914, 23.662], [10.267, 10.358, 23.601], [8.519, 2.348, 21.839], [6.65, 6.184, 19.941], [4.278, 9.508, 17.664], [1.52, 3.812, 23.232], [1.518, 5.068, 21.65], [10.059, 9.347, 12.997], [5.086, 10.601, 19.473], [7.182, 5.064, 13.685], [1.672, 1.295, 17.626], [7.346, 9.301, 15.362], [6.497, 9.281, 13.539], [8.551, 7.479, 15.125], [9.781, 5.517, 15.455], [9.017, 5.92, 17.987], [6.178, 3.965, 15.902], [0.366, 10.094, 16.73], [8.437, 3.504, 17.926], [1.712, 9.224, 12.765], [10.32, 7.198, 13.638], [3.178, 10.224, 13.813], [6.881, 6.549, 15.846], [8.451, 3.817, 10.928], [8.488, 3.714, 12.916], [9.407, 8.827, 19.288], [1.795, 5.409, 14.52], [8.979, 1.391, 15.387]]}, "run_times": ["melt and quench of 2 cells with the learned potential PET-MAD, 64 runs (165 atoms): 2,012 to 5,506 s each on 4 vCPUs (AMD EPYC, Intel Xeon).", "r²SCAN relaxation, 127 runs (165 atoms): 102 to 1,129 s each on 16 vCPUs (AMD EPYC, Intel Xeon).", "HSE06 single point, 4 runs (165 atoms): 474 to 1,427 s each on 16 vCPUs (AMD EPYC, Intel Xeon)."]}